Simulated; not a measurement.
{"molecule": "TeCl4", "what": "The cross section and rate for the ionisation of tellurium tetrachloride by electrons, with its polarisability, in the gas", "formula": "Cl4Te", "about": "Each species is calculated as one molecule in vacuum, in its lowest form found. Molecules are chosen to fill series, and some have never been made.", "series": ["The ions of MCl4, in the gas", "The ions of TeX4, in the gas", "The ions of TeClₙ, in the gas"], "method": {"structure": "The lowest form found of the neutral, a singlet, from starts that the learned potential OrbMol-v2 proposed. It was relaxed in ωB97X-D3(BJ), in PySCF.", "cross_section": "The binary-encounter-Bethe (BEB) model of Kim and Rudd (Phys. Rev. A 50, 3954), a formula with no fitted constant, on the binding and kinetic energies of Hartree–Fock orbitals from PySCF 2.15.1. Those are in def2-TZVP. The level with the largest share (92%) of the orbital that ωB97X-D3(BJ)'s ion lacks is moved to ωB97M-V's vertical ionisation energy, as is any that lies above that, and the others keep Hartree–Fock's energies, which are often too deep. The rates depend strongly on those levels, so they're rougher than the peak. It's the total over all the ions that a collision gives, but leaves out excitation followed by autoionisation. Orbitals of like energies are listed together. Atoms beyond Ne have that basis uncontracted, and SBKJC core potentials, after Huo and Kim (Chem. Phys. Lett. 319, 576). Ionisation from those cores is left out.", "on_G₀W₀'s_levels": "The same sum, on ωB97X-D3(BJ)'s orbitals in that basis, with their binding energies from PySCF's G₀W₀ (density-fitted, by analytic continuation), and with no level moved. Each estimates a band of the photoelectron spectrum, without spin–orbit coupling, though beyond about 20 eV a real band often breaks up into satellites. Levels that DFT puts deeper than 40 eV only keep DFT's energies, and are marked so. A level's make-up is Löwdin's, in the free atoms' orbitals.", "dipole_and_polarisability": "ωB97M-V without its VV10 term, in PySCF, with all electrons in x2c-TZVPPall and diffuse functions. The polarisability is the electronic part alone, from the dipole in small static fields."}, "checks_against_measurements": ["On 13 measured peak cross sections of main-group molecules (etchants, CO2 and halides of Si, Ga, Ge and Sn), BEB on Hartree–Fock's levels is off by a mean of 1.54 Å² (20.6%), and it misses the limits that were set beforehand (20% in values, 50% in their differences, and 85% of those with the right sign). Its mean signed error is -9.8%, and its largest is 3.71 Å². Its differences between related molecules are 38% off, and 10 of the 11 that are clearly not zero have the right sign. On those 13, BEB on G₀W₀'s levels is off by 22.7%, and misses the limits too. On 7 more (alcohols, oxides of nitrogen and C2H2), which are too few to judge, the two are off by 12.5% and 20.6%, or 16.1% and 19.5% with a rough value for SiMe4.", "The rates, and the cross sections away from the peak, aren't checked.", "On 240 measured photoelectron bands up to 20 eV, of 50 small closed-shell molecules with no metal (matched in order), G₀W₀ is off by a mean of 0.24 eV (1.6%) and at most 1.0 eV, which passes the limit of 3% that was set beforehand. On 58 measured first bands of closed shells, many with heavy atoms, G₀W₀ is off by a mean of 0.15 eV (1.3%) and at most 0.5 eV, which passes the limit of 3% that was set beforehand. Radicals' aren't checked.", "On 16 measured polarisabilities (of hydrides, halides, three metallocenes and OsO4), ωB97M-V is off by a mean of 0.31 Å³ (3.6%), which passes the limit of 6% that was set beforehand, as do its trends. It had no case like this one, so this counts as unchecked."], "vertical_ionisation_energy_eV": {"ωB97M-V": 10.38, "PBE0-D3(BJ)": 10.26, "r²SCAN-D4": 10.19, "B2GP-PLYP-D3(BJ)": 10.37, "CCSD(T)": 10.36}, "Hartree–Fock_orbitals_[binding_eV,kinetic_eV,electrons]": [[10.9, 23.5, 2, "moved to the ionisation energy"], [12.2, 24.6, 4], [12.5, 23.5, 4], [13.8, 23.4, 4], [14.0, 22.9, 2], [14.5, 21.6, 2], [15.9, 18.0, 2], [16.5, 19.4, 4], [23.2, 15.4, 2], [29.3, 14.4, 4], [30.8, 14.6, 2], [32.3, 11.3, 2]], "BEB_cross_section_Å²": {"12 eV": 0.236, "15 eV": 1.9, "20 eV": 5.89, "30 eV": 11.2, "50 eV": 15.4, "70 eV": 16.1, "100 eV": 15.4, "200 eV": 11.8, "500 eV": 6.74, "1000 eV": 4.03}, "its_peak": {"eV": 70, "Å²": 16.1}, "BEB_rate_coefficient_for_Maxwellian_electrons_m³_per_s": {"kT = 2 eV": {"value": 2.7e-16, "with_the_methods'_highest_and_lowest_ionisation_energies": [2.7e-16, 2.8e-16]}, "kT = 3 eV": {"value": 2.7e-15, "with_the_methods'_highest_and_lowest_ionisation_energies": [2.7e-15, 2.7e-15]}, "kT = 5 eV": {"value": 2e-14, "with_the_methods'_highest_and_lowest_ionisation_energies": [2e-14, 2e-14]}, "kT = 10 eV": {"value": 1.1e-13, "with_the_methods'_highest_and_lowest_ionisation_energies": [1.1e-13, 1.1e-13]}}, "on_G₀W₀'s_levels": {"G₀W₀_levels_[binding_eV,kinetic_eV,electrons,make-up]": [[10.5, 24.3, 2, "79% Cl 3p"], [11.3, 24.9, 4, "100% Cl 3p"], [11.6, 23.6, 4, "98% Cl 3p"], [12.8, 23.5, 4, "98% Cl 3p"], [13.0, 23.2, 2, "95% Cl 3p"], [13.3, 21.5, 2, "99% Cl 3p"], [15.0, 18.2, 4, "62% Cl 3p, 29% Te 5p"], [15.6, 20.0, 2, "68% Cl 3p, 24% Te 5p"], [20.8, 16.0, 2, "41% Te 5s, 38% Cl 3s"], [24.7, 14.5, 4, "90% Cl 3s"], [26.2, 14.7, 2, "89% Cl 3s"], [27.6, 10.8, 2, "60% Cl 3s, 29% Te 5s"]], "BEB_cross_section_Å²": {"12 eV": 0.436, "15 eV": 2.86, "20 eV": 7.51, "30 eV": 13.5, "50 eV": 17.9, "70 eV": 18.4, "100 eV": 17.4, "200 eV": 13.2, "500 eV": 7.44, "1000 eV": 4.43}, "its_peak": {"eV": 66, "Å²": 18.4}, "BEB_rate_coefficient_for_Maxwellian_electrons_m³_per_s": {"kT = 2 eV": 3.9e-16, "kT = 3 eV": 3.7e-15, "kT = 5 eV": 2.6e-14, "kT = 10 eV": 1.3e-13}, "agreement": "Its first level, at 10.50 eV, is 1% above ωB97M-V's vertical ionisation energy without its spin–orbit shift. Its peak is 14% above that on Hartree–Fock's levels, and its rate at kT = 3 eV is 38% above theirs."}, "in_ωB97M-V": {"dipole_moment_D": 0.84, "mean_polarisability_Å³": 15.5}, "atoms_in_ωB97X-D3(BJ)_Å": "Te 0.000 0.000 0.000; Cl -0.352 -2.358 -0.368; Cl 0.168 2.355 0.498; Cl -0.190 -0.390 2.236; Cl -2.179 0.344 -0.567", "run_times": ["ωB97X-D3(BJ) relaxations of a neutral species, with its vibrations, and its single points in four functionals and with spin–orbit coupling, and its ions at that structure, its Hartree–Fock orbitals and its dipole in small fields, in PySCF (5 atoms): 460 s on 8 vCPUs (AMD EPYC).", "ωB97X-D3(BJ) single points of a neutral and its cation, with the neutral's Hartree–Fock orbitals and G0W0 levels, in PySCF (5 atoms): 97 s on 4 vCPUs (AMD EPYC)."]}